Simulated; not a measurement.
{"formula": "Ta2AuZn", "space_group": "P4mm", "property": "plasma frequency and Fermi velocity", "method": {"name": "r²SCAN", "program": "The DFT code and BoltzTraP2 26.3.1", "known_error": "In our tests on 28 metals, its plasma frequencies missed the measured ones by 13% in the median and were mostly too high, most of all in the magnets Fe and FeSn, at 1.7 and 2.6 times the measured."}, "notes": ["BoltzTraP2 interpolated the bands from 300 irreducible k-points. The sums over the Fermi surface are at 300 K, without spin–orbit coupling. The plasma frequency is Drude's, unscreened. All electrons are taken to have one mean free path λ, which isn't calculated. Correlations that make electrons heavier are left out."], "structure": {"cell": {"a": 2.828, "c": 8.364}, "sites": [["Ta", "1a", 0, 0, 0], ["Ta", "1b", 0.5, 0.5, 0.2736], ["Au", "1a", 0, 0, 0.5279], ["Zn", "1b", 0.5, 0.5, 0.7581]], "relaxed_in": "r²SCAN", "starting_structure": "a calculated one from the Alexandria database"}, "values": {"plasma_frequency_eV": 5.68, "rms_fermi_velocity_1e5_m_per_s": 6.03, "resistivity_times_mean_free_path_1e-16_ohm_m2": 9.96, "lowest_plasma_frequency_eV": 5.04, "highest_plasma_frequency_eV": 5.97, "resistivity_times_mean_free_path_along_best_axis_1e-16_ohm_m2": 8.52, "resistivity_times_mean_free_path_along_worst_axis_1e-16_ohm_m2": 15.0}, "ground_state": {"method": "r²SCAN", "program": "dft", "energy_above_hull_meV_per_atom": 83, "magnetic_order": "none"}, "notes_on_the_results": {"notes": ["The plasma frequency is 5.97 eV in the ab plane and 5.04 along c, with a root mean square of 5.68. On their own k-mesh, these sums have 0.57 states per eV and atom at the Fermi level.", "The resistivity times λ is 8.52 × 10⁻¹⁶ Ω m² in the ab plane and 15.0 along c, with a harmonic mean of 9.96."]}, "run_times": {"this_property": ["r²SCAN single point with band energies, 3 runs (4 atoms, 726 k-points): from 13 s (bands at 300 k-points) to 28 s (bands at 320 k-points) on 4 vCPUs (Intel Xeon), summing to 57 s.", "BoltzTraP2, band interpolation and Boltzmann transport, 2 runs (4 atoms, 4 bands): 7 s (115 irreducible k-points) and 9 s (300 irreducible k-points) on 4 vCPUs (AMD EPYC).", "Together these used 4.9 vCPU-minutes."]}}